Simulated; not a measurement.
{"formula": "Rb2PuSnSe4", "space_group": "P2/m", "property": "effective masses", "method": {"name": "r²SCAN+rVV10 without spin–orbit coupling or phonons, as the bare bands' conductivity masses, averaged over each edge's carriers at 300 K", "program": "The DFT code and BoltzTraP2 26.3.1", "known_error": "We have no test on magnets or on bands as narrow as its electrons', whose masses depend strongly on the functional, and whose real carriers often hop as small polarons."}, "notes": ["A carrier's mass is the harmonic mean over directions.", "The distance to the next band is the least at one k-point, among the states within 0.1 eV of the edge.", "The moments are held in their order, which a real crystal may have lost at 300 K. Another order, even of nearly the same energy, can halve or double a heavy mass.", "In reality an actinide's 5f bands are much changed by spin–orbit coupling and by correlation, which are left out, so the figures for any edge that is made of them are only a rough guide.", "The remaining notes are on the crystal's structure and ground state.", "A partly filled 5f shell has several states in r²SCAN, and a calculation can end in one that is up to 0.1 eV per atom above the lowest, with another gap and another ranking of the magnetic orders.", "r²SCAN puts the filled 5f levels of plutonium too high and the empty ones too low, so the real gap may be much wider than r²SCAN's.", "The ground state's two gaps alone don't show whether spin–orbit coupling has inverted the bands.", "r²SCAN+rVV10 can choose the wrong magnetic order, or give one to a crystal that really has none."], "caution": "Some of these results are doubtful; see the notes after them.", "structure": {"cell": {"a": 7.482, "b": 4.283, "c": 8.154, "beta": 107.27}, "sites": [["Rb", "1a", 0, 0, 0], ["Rb", "1e", 0.5, 0.5, 0], ["Pu", "1f", 0, 0.5, 0.5], ["Sn", "1g", 0.5, 0, 0.5], ["Se", "2m", 0.2256, 0, 0.696], ["Se", "2n", 0.2558, 0.5, 0.3039]], "relaxed_in": "r²SCAN+rVV10", "starting_structure": "a calculated one from the Alexandria database"}, "values": {"electron_mass_mₑ": 7.0, "electron_masses_by_direction_mₑ": {"at 7° from a": 3.7, "along b": 8.4, "at 7° from the normal to the ab plane": 28}, "electron_density_of_states_mass_mₑ": 11, "effective_density_of_conduction_states_at_300_K_per_cm3": 8.7e+20, "distance_to_the_next_conduction_band_of_its_spin_eV": 0.0, "hole_mass_mₑ": 1.9, "hole_masses_by_direction_mₑ": {"along a": 0.97, "along b": 1.9, "normal to the ab plane": 30}, "hole_density_of_states_mass_mₑ": 7.1, "effective_density_of_valence_states_at_300_K_per_cm3": 4.8e+20, "distance_to_the_next_valence_band_of_its_spin_eV": 0.0}, "ground_state": {"method": "r²SCAN+rVV10", "program": "dft", "energy_above_hull_meV_per_atom": 45, "magnetic_order": "antiferromagnetic"}, "notes_on_the_results": {"notes": ["HSE06 leaves no gap, so the real crystal may be a semimetal without these band edges.", "The magnetic cell is twice as large as the crystal's primitive cell. That folds the bands, so the next band can be the same one, brought from another wavevector.", "The remaining notes are on the crystal's structure and ground state.", "The ground state's moments on plutonium are the spins alone, without the orbital moments that spin–orbit coupling brings. The real moments on plutonium, and their order, may be quite different, or they may vanish."]}, "run_times": {"this_property": ["r²SCAN+rVV10 single point with band energies, 6 runs (16 atoms, 96 k-points, spin-polarised): from 91 s (bands at 271 k-points) to 4.4 min (bands at 320 k-points) on 16 vCPUs, summing to 17 min.", "BoltzTraP2, band interpolation and Boltzmann transport (16 atoms, 10 bands, 576 irreducible k-points): 23 s on 4 vCPUs (AMD EPYC).", "Together these used 4.5 vCPU-hours."]}}